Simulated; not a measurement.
{"series": "Ions by the loss of X from Mg(vinyl)X, in the gas", "what_changes": "the ligand X", "about": "These values are gathered from the members' own records, and the series may have further members that aren't given here. A pair of members is compared in the methods that have both. The methods disagree on it if two put it in opposite orders, each by more than any stated margin, and it's otherwise too close to tell if one is within that margin. Signs are counted likewise. A percentage is null where the mean size is within the margin. Agreement between methods doesn't show that they're right.", "quantities": [{"quantity": "the threshold at 0 K of dissociative attachment, with the electron on what is lost, in eV", "methods_and_checks": ["A threshold is the least energy that an electron has to bring for the parts at rest, with no barrier or resonance calculated, and a negative one means that the step gives out energy. Single points in PySCF, in a triple-zeta basis with diffuse functions (quadruple zeta for CCSD(T)), on ωB97X-D3(BJ) structures, with a shared spin–orbit shift and, unless the value is vertical, zero-point energy. A member may never have been made. Each ion has the lowest form that any start reached. Other isomers weren't searched for, and may lie lower. Thresholds of attachment aren't checked against measurements."], "members": [{"member": "e⁻ + MgCp(vinyl) → Mg(vinyl) + Cp⁻ (X = Cp)", "ωB97M-V": 1.9, "PBE0-D3(BJ)": 1.76, "r²SCAN-D4": 1.79, "B2GP-PLYP-D3(BJ)": 1.8, "CCSD(T)": 1.92}, {"member": "e⁻ + MgH(vinyl) → Mg(vinyl) + H⁻ (X = H)", "ωB97M-V": 2.3, "PBE0-D3(BJ)": 2.19, "r²SCAN-D4": 2.16, "B2GP-PLYP-D3(BJ)": 2.35, "CCSD(T)": 2.27}, {"member": "e⁻ + Mg(vinyl)2 → Mg(vinyl) + C2H3⁻ (X = vinyl, vinyl)", "ωB97M-V": 2.45, "PBE0-D3(BJ)": 2.36, "r²SCAN-D4": 2.3, "B2GP-PLYP-D3(BJ)": 2.44, "CCSD(T)": 2.45}, {"member": "e⁻ + Mg(vinyl)Cl → Mg(vinyl) + Cl⁻ (X = Cl)", "ωB97M-V": 1.37, "PBE0-D3(BJ)": 1.22, "r²SCAN-D4": 1.25, "B2GP-PLYP-D3(BJ)": 1.31, "CCSD(T)": 1.38}], "agreement": {"margin": 0.05, "all methods": {"on_each_member's_sign": {"agree": 4, "disagree": 0}, "on_each_pair's_order": {"agree": 6, "disagree": 0}}, "PBE0-D3(BJ) against ωB97M-V": {"on_each_member's_sign": {"agree": 4, "disagree": 0}, "on_each_pair's_order": {"agree": 6, "disagree": 0}, "mean_difference": -0.123, "mean_absolute_difference_as_percent_of_the_mean_size": 6.1, "mean_absolute_difference_in_changes_between_members_as_percent_of_their_mean_size": 5.8}, "r²SCAN-D4 against ωB97M-V": {"on_each_member's_sign": {"agree": 4, "disagree": 0}, "on_each_pair's_order": {"agree": 6, "disagree": 0}, "mean_difference": -0.13, "mean_absolute_difference_as_percent_of_the_mean_size": 6.5, "mean_absolute_difference_in_changes_between_members_as_percent_of_their_mean_size": 3.8}, "B2GP-PLYP-D3(BJ) against ωB97M-V": {"on_each_member's_sign": {"agree": 4, "disagree": 0}, "on_each_pair's_order": {"agree": 6, "disagree": 0}, "mean_difference": -0.03, "mean_absolute_difference_as_percent_of_the_mean_size": 2.7, "mean_absolute_difference_in_changes_between_members_as_percent_of_their_mean_size": 13.7}, "CCSD(T) against ωB97M-V": {"on_each_member's_sign": {"agree": 4, "disagree": 0}, "on_each_pair's_order": {"agree": 6, "disagree": 0}, "mean_difference": 0.0, "mean_absolute_difference_as_percent_of_the_mean_size": 0.7, "mean_absolute_difference_in_changes_between_members_as_percent_of_their_mean_size": 4.4}}}, {"quantity": "the threshold at 0 K of dissociative ionisation, in eV", "methods_and_checks": ["A threshold is the least energy that an electron has to bring for the parts at rest, with no barrier or resonance calculated, and a negative one means that the step gives out energy. Single points in PySCF, in a triple-zeta basis with diffuse functions (quadruple zeta for CCSD(T)), on ωB97X-D3(BJ) structures, with a shared spin–orbit shift and, unless the value is vertical, zero-point energy. A member may never have been made. Each ion has the lowest form that any start reached. Other isomers weren't searched for, and may lie lower. The check that follows covers only the members that are marked as within it. On 16 measured thresholds of dissociative ionisation (of halomethanes, three hydrides and three carbonyls), ωB97M-V is off by a mean of 0.25 eV (2.1%), which passes the limit of 3% that was set beforehand, as do its trends."], "members": [{"member": "e⁻ + MgCp(vinyl) → Mg(vinyl)⁺ + Cp + 2 e⁻ (X = Cp)", "ωB97M-V": 10.29, "PBE0-D3(BJ)": 10.27, "r²SCAN-D4": 10.27, "B2GP-PLYP-D3(BJ)": 10.33, "CCSD(T)": 10.42}, {"member": "e⁻ + MgH(vinyl) → Mg(vinyl)⁺ + H + 2 e⁻ (X = H)", "ωB97M-V": 9.68, "PBE0-D3(BJ)": 9.55, "r²SCAN-D4": 9.63, "B2GP-PLYP-D3(BJ)": 9.54, "CCSD(T)": 9.67}, {"member": "e⁻ + Mg(vinyl)2 → Mg(vinyl)⁺ + C2H3 + 2 e⁻ (X = vinyl, vinyl)", "ωB97M-V": 9.76, "PBE0-D3(BJ)": 9.66, "r²SCAN-D4": 9.56, "B2GP-PLYP-D3(BJ)": 9.73, "CCSD(T)": 9.8}, {"member": "e⁻ + Mg(vinyl)Cl → Mg(vinyl)⁺ + Cl + 2 e⁻ (X = Cl)", "ωB97M-V": 11.57, "PBE0-D3(BJ)": 11.52, "r²SCAN-D4": 11.61, "B2GP-PLYP-D3(BJ)": 11.5, "CCSD(T)": 11.59}], "agreement": {"margin": 0.05, "all methods": {"on_each_member's_sign": {"agree": 4, "disagree": 0}, "on_each_pair's_order": {"agree": 5, "disagree": 1}}, "PBE0-D3(BJ) against ωB97M-V": {"on_each_member's_sign": {"agree": 4, "disagree": 0}, "on_each_pair's_order": {"agree": 6, "disagree": 0}, "mean_difference": -0.075, "mean_absolute_difference_as_percent_of_the_mean_size": 0.7, "mean_absolute_difference_in_changes_between_members_as_percent_of_their_mean_size": 6.1}, "r²SCAN-D4 against ωB97M-V": {"on_each_member's_sign": {"agree": 4, "disagree": 0}, "on_each_pair's_order": {"agree": 5, "disagree": 1}, "mean_difference": -0.0575, "mean_absolute_difference_as_percent_of_the_mean_size": 0.8, "mean_absolute_difference_in_changes_between_members_as_percent_of_their_mean_size": 12.1}, "B2GP-PLYP-D3(BJ) against ωB97M-V": {"on_each_member's_sign": {"agree": 4, "disagree": 0}, "on_each_pair's_order": {"agree": 6, "disagree": 0}, "mean_difference": -0.05, "mean_absolute_difference_as_percent_of_the_mean_size": 0.7, "mean_absolute_difference_in_changes_between_members_as_percent_of_their_mean_size": 9.4}, "CCSD(T) against ωB97M-V": {"on_each_member's_sign": {"agree": 4, "disagree": 0}, "on_each_pair's_order": {"agree": 6, "disagree": 0}, "mean_difference": 0.045, "mean_absolute_difference_as_percent_of_the_mean_size": 0.5, "mean_absolute_difference_in_changes_between_members_as_percent_of_their_mean_size": 7.1}}}, {"quantity": "the threshold at 0 K of dissociative attachment, with the electron on what remains, in eV", "methods_and_checks": ["A threshold is the least energy that an electron has to bring for the parts at rest, with no barrier or resonance calculated, and a negative one means that the step gives out energy. Single points in PySCF, in a triple-zeta basis with diffuse functions (quadruple zeta for CCSD(T)), on ωB97X-D3(BJ) structures, with a shared spin–orbit shift and, unless the value is vertical, zero-point energy. A member may never have been made. Each ion has the lowest form that any start reached. Other isomers weren't searched for, and may lie lower. Thresholds of attachment aren't checked against measurements."], "members": [{"member": "e⁻ + MgCp(vinyl) → Mg(vinyl)⁻ + Cp (X = Cp)", "ωB97M-V": 2.67, "PBE0-D3(BJ)": 2.57, "r²SCAN-D4": 2.62, "B2GP-PLYP-D3(BJ)": 2.74, "CCSD(T)": 2.69}, {"member": "e⁻ + MgH(vinyl) → Mg(vinyl)⁻ + H (X = H)", "ωB97M-V": 2.06, "PBE0-D3(BJ)": 1.85, "r²SCAN-D4": 1.98, "B2GP-PLYP-D3(BJ)": 1.96, "CCSD(T)": 1.94}, {"member": "e⁻ + Mg(vinyl)2 → Mg(vinyl)⁻ + C2H3 (X = vinyl, vinyl)", "ωB97M-V": 2.15, "PBE0-D3(BJ)": 1.96, "r²SCAN-D4": 1.91, "B2GP-PLYP-D3(BJ)": 2.14, "CCSD(T)": 2.07}, {"member": "e⁻ + Mg(vinyl)Cl → Mg(vinyl)⁻ + Cl (X = Cl)", "ωB97M-V": 3.95, "PBE0-D3(BJ)": 3.82, "r²SCAN-D4": 3.96, "B2GP-PLYP-D3(BJ)": 3.92, "CCSD(T)": 3.85}], "agreement": {"margin": 0.05, "all methods": {"on_each_member's_sign": {"agree": 4, "disagree": 0}, "on_each_pair's_order": {"agree": 5, "disagree": 1}}, "PBE0-D3(BJ) against ωB97M-V": {"on_each_member's_sign": {"agree": 4, "disagree": 0}, "on_each_pair's_order": {"agree": 6, "disagree": 0}, "mean_difference": -0.158, "mean_absolute_difference_as_percent_of_the_mean_size": 5.8, "mean_absolute_difference_in_changes_between_members_as_percent_of_their_mean_size": 6.3}, "r²SCAN-D4 against ωB97M-V": {"on_each_member's_sign": {"agree": 4, "disagree": 0}, "on_each_pair's_order": {"agree": 5, "disagree": 1}, "mean_difference": -0.09, "mean_absolute_difference_as_percent_of_the_mean_size": 3.5, "mean_absolute_difference_in_changes_between_members_as_percent_of_their_mean_size": 12.6}, "B2GP-PLYP-D3(BJ) against ωB97M-V": {"on_each_member's_sign": {"agree": 4, "disagree": 0}, "on_each_pair's_order": {"agree": 6, "disagree": 0}, "mean_difference": -0.0175, "mean_absolute_difference_as_percent_of_the_mean_size": 1.9, "mean_absolute_difference_in_changes_between_members_as_percent_of_their_mean_size": 8.6}, "CCSD(T) against ωB97M-V": {"on_each_member's_sign": {"agree": 4, "disagree": 0}, "on_each_pair's_order": {"agree": 6, "disagree": 0}, "mean_difference": -0.07, "mean_absolute_difference_as_percent_of_the_mean_size": 3.0, "mean_absolute_difference_in_changes_between_members_as_percent_of_their_mean_size": 7.1}}}]}